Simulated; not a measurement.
{"formula": "FrY2CuS4", "space_group": "Cmcm", "property": "refractive index and optical absorption", "method": {"name": "r²SCAN by independent particles, moved to HSE06's gap, without excitons, local fields, phonons or spin–orbit coupling", "program": "dft", "known_error": "In our tests on 54 crystals with direct gaps over 1.2 eV, it missed the refractive index measured below the gap by 3% on average, while Abbe numbers were about a quarter too high, and absorption near the edge was often only half the measured."}, "notes": ["The onsets share the error of HSE06's gap. In our tests on 80 compounds of Cu or Ag, HSE06 missed the measured gap by 0.35 eV on average, and was usually too narrow.", "Coordinates of k are in the reciprocal axes of the conventional cell.", "The remaining notes are on the crystal's structure and ground state.", "Nearly all the compounds of Fr from which the hull is built are copies of like elements' compounds, so a missing competing phase is likelier than usual.", "r²SCAN puts Cu's and Ag's filled d levels too high, so such a compound's gap is typically 0.6 to 1.1 eV too narrow, and can close."], "caution": "Some of these results are doubtful; see the notes after them.", "values": {"refractive_index_at_long_wavelengths": 2.37, "electronic_permittivity": 5.62, "refractive_index_at_589_nm": 2.53, "refractive_index_at_589_nm_by_polarisation": {"along a": 2.55, "along b": 2.45, "along c": 2.6}, "birefringence_at_long_wavelengths": 0.12, "birefringence_at_589_nm": 0.154, "abbe_number": null, "onset_of_direct_absorption_at_1_per_μm_eV": 3.33, "onset_above_band_gap_eV": 1.36, "onset_of_direct_absorption_at_10_per_μm_eV": 3.52, "direct_absorption_at_589_nm_per_μm": 0.4, "efficiency_of_an_ideal_solar_cell_0.5_μm_thick_by_direct_absorption_percent": 9.8}, "structure": {"cell": {"a": 4.018, "b": 14.192, "c": 13.9}, "sites": [["Fr", "4c", 0, 0.1043, 0.25], ["Y", "8f", 0, 0.3657, 0.0606], ["Cu", "4c", 0, 0.8293, 0.25], ["S", "4a", 0, 0, 0], ["S", "4c", 0, 0.4126, 0.25], ["S", "8f", 0, 0.2543, 0.6044]], "relaxed_in": "r²SCAN", "starting_structure": "a guess, made by putting other elements into another crystal's structure, with its cell estimated from like compounds, by learned potentials and a fit to DFT's volumes"}, "ground_state": {"method": "r²SCAN", "program": "dft", "energy_above_hull_meV_per_atom": 0, "magnetic_order": "none"}, "notes_on_the_results": {"notes": ["Every transition is moved up by 0.75 eV, which makes the least direct gap 1.98 eV, as in HSE06. That is also its band gap, to within 0.02 eV.", "The transition across r²SCAN's least direct gap, at the zone-boundary point k = (0, 1, 0), is forbidden or nearly so: its Kane energy 2|p|²/m is under 0.01 eV. The first transition at that point whose mean Kane energy is 1 eV or more lies 2.05 eV higher.", "Direct absorption that is under 1 per μm, but can still matter in a thick piece, begins at the least direct gap of 1.98 eV.", "Some polarisation reaches 1 per μm at 2.16 eV, but from 2.66 to 3.28 eV none does, and only at 3.34 eV do they all. By axis, it is first reached at 2.34 eV along a, 2.16 eV along b and 3.33 eV along c. In between, the strongest absorption falls back to 0.78 per μm, at 3.05 eV.", "Up to 9 eV, the mean ε₂, smoothed by 0.1 eV, has 5 peaks, of which the lowest in energy and the most prominent are 5.9 at 4.0 eV, 5.7 at 4.7 eV, 6.2 at 7.3 eV and 6.5 at 8.6 eV.", "Light of 589 nm lies above the direct gap, so the index there is the real part of a complex one, which we haven't tested and which can change fast with the wavelength. The mean index rises by 0.1016 from 656 to 486 nm, for an Abbe number of 15.1, which doesn't count, since the crystal absorbs at or near those wavelengths.", "Sunlight (AM1.5G) offers 15.4 mA/cm² above the band gap of 1.97 eV, of which a film 500 nm thick on a mirror, with no reflection at its front, absorbs 6.5. With only the radiative loss of a perfect absorber with that gap, a film's efficiency would be 9.8%.", "A weaker band lies below the main absorption, and the onset at 1 per μm may be either's."]}, "run_times": {"this_property": ["HSE06 single point with band energies (16 atoms, 40 k-points, bands at 3 k-points): 17 s on 32 vCPUs (AMD EPYC).", "r²SCAN single point with independent-particle optics, 2 runs (16 atoms, 48 k-points): 18 s (1 k-point for the optics, 44 empty bands) and 5.1 min (93 empty bands, k·p interpolation between the k-points) on 4 vCPUs (AMD EPYC).", "Together these used 31 vCPU-minutes."]}}